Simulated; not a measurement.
{"formula": "Sr2InTiS5", "space_group": "Cmc2_1", "property": "band gap", "method": {"name": "HSE06, without phonons or spin–orbit coupling", "program": "dft", "known_error": "In our tests on 44 magnetic insulators of 3d metals, HSE06 missed the measured gap, mostly an edge of absorption, by 0.7 eV on average, and was usually too wide."}, "notes": ["HSE06's band edges were sought on its k-mesh, at points where the ground state's bands lie at or near their edges, and where its own levels pointed to a narrower gap. So a place that symmetry doesn't fix is usually taken from those bands, and is only rough.", "HSE06 can hold up moments and open a false gap in a compound that is really a metal, as many with one d electron or a mixed valence are.", "HSE06 with spin–orbit coupling isn't set up here for magnets.", "Spin–orbit coupling, which is left out, may change this gap.", "Coordinates of k are in the reciprocal axes of the conventional cell.", "The remaining notes are on the crystal's structure and ground state.", "r²SCAN can choose the wrong magnetic order, or give one to a crystal that really has none."], "structure": {"cell": {"a": 3.955, "b": 17.092, "c": 12.392}, "sites": [["Sr", "4a", 0, 0.1154, 0], ["Sr", "4a", 0, 0.1392, 0.3812], ["In", "4a", 0, 0.4486, 0.2376], ["Ti", "4a", 0, 0.2192, 0.663], ["S", "4a", 0, 0.0578, 0.6225], ["S", "4a", 0, 0.2858, 0.0358], ["S", "4a", 0, 0.3076, 0.3033], ["S", "4a", 0, 0.3562, 0.683], ["S", "4a", 0, 0.4938, 0.9131]], "relaxed_in": "r²SCAN", "starting_structure": "a calculated one from the Alexandria database"}, "values": {"band_gap_eV": 2.41, "gap_type": "indirect", "valence_top_at": "near k = (0.2, 1, 0)", "conduction_bottom_at": "Γ", "least_direct_gap_eV": 2.52, "least_direct_gap_at": "near k = (0.31, 0.93, 0.47)", "band_gap_with_spin_orbit_eV": null, "sizes_of_the_largest_moments_within_atomic_spheres_μB": {"Ti": 0.81}}, "ground_state": {"method": "r²SCAN", "program": "dft", "energy_above_hull_meV_per_atom": 58, "band_gap_eV": 0.76, "magnetic_order": "antiferromagnetic"}, "run_times": {"this_property": ["HSE06 single point with band energies (18 atoms, 20 k-points, bands at 6 k-points, spin-polarised): 87 s on 16 vCPUs (AMD EPYC)."]}}